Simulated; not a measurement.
{"formula": "Y2FeCoSi2", "space_group": "P-4m2", "property": "surface energy and work function", "of": {"face": "(0 0 1)", "termination": "Y, with Si at 0.89 Å beneath it as cut"}, "method": {"name": "r²SCAN on a slab", "program": "dft", "known_error": "In our r²SCAN tests on four faces of Fe and Ni, work functions were 0.25 to 1.0 eV too low, and Fe's mean surface energy matched measurement; other magnets' are untested."}, "notes": ["The slab was started in the crystal's magnetic order, and no other was tried at the face.", "The surface stress is rough: in our test on one face of a metal, it went from 0.8 to 1.9 N/m with the mesh and the thickness.", "The moments are sizes, for each element's outermost atoms, however deep those lie. Each is within a sphere whose radius is about 0.4 of its atom's shortest bond, so a change in that bond at the face changes the value by that alone.", "The cut breaks 24.7 Y–Y (3.70 Å) and 12.4 Y–Si (3.25 Å) bonds per nm², for the two new faces together.", "The slab is bare and stoichiometric. A learned potential (PET-OMat) chose its cut and starting positions, from which r²SCAN relaxed it. A reconstruction may have been missed, and no other thickness was tried.", "The remaining notes are on the crystal's structure and ground state.", "r²SCAN puts the magnetic metals Cr, Fe and Co too low in energy beside many of their compounds, so one that has been made can seem unstable, most of all where that element is among its competing phases.", "r²SCAN can give a metal moments that are too large, or that the real one lacks, and can choose the wrong order."], "structure": {"cell": {"a": 4.023, "c": 6.545}, "sites": [["Y", "2g", 0, 0.5, 0.3194], ["Fe", "1a", 0, 0, 0], ["Co", "1b", 0.5, 0.5, 0], ["Si", "2g", 0, 0.5, 0.8163]], "relaxed_in": "r²SCAN", "starting_structure": "a calculated one from the Open Quantum Materials Database", "slab": {"atoms": 12, "thickness_A": 13.1, "surface_cell": {"a": 4.02, "b": 4.02, "gamma": 90.0}}}, "values": {"surface_energy_J_per_m2": 0.75, "work_function_eV": 2.51, "tensile_surface_stress_averaged_over_directions_N_per_m": 1.2, "outer_atoms_move_out_from_slab_middle_A": {"Y": -0.08}, "moment_within_spheres_of_topmost_atoms_μB": {"Fe": 1.18, "Co": 0.95}, "their_moment_within_spheres_in_the_crystal_μB": {"Fe": 1.32, "Co": 1.01}}, "ground_state": {"method": "r²SCAN", "program": "dft", "energy_above_hull_meV_per_atom": 44, "magnetic_order": "ferrimagnetic"}, "run_times": {"this_property": ["The learned potential PET-OMat, first guess at the structure, which DFT may not use (6 atoms): 9 s on 4 vCPUs (Intel Xeon).", "The learned potential PET-OMat, screening and relaxations of candidate slabs, 2 runs (at most 96 atoms): 59 s (1 face) and 1.8 min (12 faces) on 16 vCPUs (AMD EPYC).", "r²SCAN relaxation in a fixed cell, 2 runs (spin-polarised, cell with vacuum): 21 s (12 atoms, 81 k-points, 5 steps) and 5.9 min (36 atoms, 27 k-points, 6 steps) on 16 vCPUs (Intel Xeon).", "r²SCAN single point, 4 runs (spin-polarised): from 24 s (6 atoms, 1,960 k-points) to 4.8 min (36 atoms, 56 k-points, cell with vacuum) on 16 vCPUs (Intel Xeon), summing to 7.2 min.", "Together these used 4.3 vCPU-hours.", "These runs were for 2 cuts of its faces together."]}}